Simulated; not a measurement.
{"formula": "SiSe2", "space_group": "I4/mcm", "property": "point defect", "of": {"defect": "Si on Se's site"}, "method": {"name": "HSE06 supercell at one k-point, with the atoms held where r²SCAN+rVV10 left them after a search in PBEsol, and corrected for its size", "program": "VASP 6.6.1, with our DFT code for the band gap and the permittivities, and pydefect 0.10.1 for the correction"}, "notes": ["Charges from 0 to −2 were calculated, in a supercell of 48 atoms whose images lie 11.8 Å apart. There, at one mean-value k-point, away from Γ, VASP relaxed nine defect structures with PBEsol, and then, with r²SCAN+rVV10, the best at each charge that the defect held. A relaxation stops, often at its first step in the second functional, once it is predicted to gain under 4 meV more in the first or 8 meV in the second, and that gain is counted. One that runs out of steps may have up to 50 meV left. The size correction (after Kumagai and Oba) uses a static permittivity of 4.2 to 9.0 by axis.", "Only the nearest neighbours are listed, so longer bonds may be left out.", "The remaining notes are on the crystal's structure and ground state.", "The gap in r²SCAN+rVV10 is typically 20 to 30% too narrow, by our tests."], "caution": "Some of these results are doubtful; see the notes after them.", "values": {"host_band_gap_eV": 2.5, "stable_charges": [0, -1], "further_charges_may_be_stable": true, "transition_levels": [{"charges": "0/-1", "above_valence_band_eV": 1.73, "below_conduction_band_eV": 0.77}]}, "structure": {"cell": {"a": 7.822, "c": 5.91}, "sites": [["Si", "4b", 0, 0.5, 0.25], ["Se", "8h", 0.1573, 0.6573, 0]], "relaxed_in": "r²SCAN+rVV10", "starting_structure": "a calculated one from the Materials Project"}, "ground_state": {"method": "r²SCAN+rVV10", "program": "our DFT code", "energy_above_hull_meV_per_atom": 30, "magnetic_order": "none"}, "notes_on_the_results": {"notes": ["VASP then ran HSE06 on two of the defect's structures and on the perfect cell, with the atoms held. Those are the states that were stable in r²SCAN or might become so, and the hybrid hasn't tested any other charge. The valence-band top is the perfect cell's highest level, moved by r²SCAN's step from its k-point to the true top, and the gap of 2.5 eV is HSE06's by our DFT code.", "As the Fermi level rises through the gap, the defect's charge goes from 0 to −1. (0/−1) lies 1.73 eV above the valence-band top and 0.77 eV below the conduction-band bottom. No positive state was found to be stable in the gap.", "Counting from the valence-band top, the study from r²SCAN+rVV10's energies, in the same gap, has (0/−1) at 1.58 eV.", "At a charge of −1, with one unpaired electron and 65% of the atoms' spin on one Si, it has 2 Si at 2.32 Å, where Se had 2 Si at 2.28 Å. At a charge of 0, it has 2 Si at 2.38 Å, where Se had 2 Si at 2.28 Å.", "No run was made at a positive charge, since the search stops where PBEsol shows no level of the defect's own for more holes, so such a state isn't ruled out.", "HSE06 often makes so wide a gap too narrow, by a few tenths of an eV or, in the widest, by over 2 eV, so levels may lie further from one edge or both than is given, and one just inside the true gap may be missed.", "The remaining notes are on the crystal's structure and ground state.", "The crystal lies 30 meV per atom above another structure of this formula, one built by analogy with a form of SiS₂, in space group P2_1/c, whose strongest bonds, judged by their lengths, form layers."], "on_the_method": {"known_error": "This sort of defect wasn't checked systematically, but donors' levels deeper than 0.1 eV were 0.3 eV from measured ones on average, and anion vacancies' 0.5 eV."}}, "run_times": {"this_property": ["Our DFT code, r²SCAN single point, 2 runs (6 atoms): 5 s (45 k-points) and 7 s (256 k-points) on 4 vCPUs (AMD EPYC).", "Our DFT code, r²SCAN single point with band energies, 3 runs (6 atoms, 45 k-points): from 5 s (bands at 25 k-points) to 10 s (bands at 60 k-points) on 4 vCPUs (AMD EPYC), summing to 22 s.", "Our DFT code, HSE06 single point with band energies (6 atoms, 45 k-points, bands at 3 k-points): 19 s on 16 vCPUs (Intel Xeon).", "Our DFT code, r²SCAN single point with band energies (6 atoms, 5×5×5 k-mesh, bands at 4 k-points): 5 s on 4 vCPUs (Intel Xeon).", "Our DFT code, r²SCAN DFPT Γ-point phonons, permittivity and Born charges with their ground state (6 atoms, 96 k-points, further k-points of its own for the field's response): 21 s on 16 vCPUs (Intel Xeon).", "pydefect, finite-size charge corrections, 9 runs: 2 to 3 s each on 4 vCPUs, summing to 20 s.", "Its runs, timed or not, include those on the perfect crystal, and the semilocal search for the defect's structures."]}}